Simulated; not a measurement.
{"title": "Diffusion of Be through Zr, as an interstitial", "series": ["Be in elemental metals, between the sites", "Guests in Zr, between the sites"], "method": "Plane-wave PAW DFT in our DFT code, in a neutral periodic cell of the ideal crystal, of fixed size, at 0 K, with no zero-point energy or spin–orbit coupling. The learned potential PET-MAD-S 1.6 proposed starting structures, and gives none of the values. r²SCAN relaxed them with quicker settings: a 2×2×2 k-mesh, a smearing of 0.2 eV, coarser grids, larger cores for a host's late metals, and plane waves that fade out around 390 eV. r²SCAN's energies are single points at those structures, on a 5×5×4 mesh (interpolated from a coarser one) with that cutoff at 390 eV and a search for lower electronic and magnetic states, and are extrapolated from a smearing of 0.1 eV to none. PBEsol, RPBE and optB86b-vdW gave single points on the coarse mesh, with spin only where r²SCAN has moments and with those structures stretched to each one's own lattice, and take r²SCAN's correction for the mesh.", "search": "The potential found 3 forms and tried 50 paths between them. r²SCAN then made 19 relaxations, screened the saddles that could matter by single points, and made 29 climbing-image elastic bands, from bent starts. No saddle's vibrations were calculated. The search lets the guest push out a host atom that stays near, but adds no other defect to the ideal crystal. This is diffusion through the perfect lattice, while in a real film grain boundaries are often much faster.", "definitions": "The migration barrier is the highest saddle of the lowest path found on which the guest can travel without end, over the defect's lowest form. The highest saddle over the guest's own element is the solution energy plus the barrier. The guest comes from hexagonal close-packed Be. A relaxation volume is by how much the defect would swell the crystal at a fixed shape (which the bulk modulus also assumes), and directions are on the conventional cell's three axes.", "known_errors": "Against measurements, the main method's activation energies, by the lower of both routes, were 24% off on average (0.28 eV, and at worst 56% too low, for Ni in Zr) for 5 fast diffusers in Ti and Zr. Differences between guests in one host were off by 0.26 eV, which is 26% of their mean size, and 6 of the 6 over 0.3 eV had the right sign. That misses our mark for the values. The barrier wasn't checked apart from the other terms. In tests, a final mesh 1.6 times as dense moved 9 barriers by 0.01 eV on average (0.4% of their size, and 0.03 eV at most), and 21 vacancies' formation energies by 0.03 eV on average (1.4% of their size, and 0.13 eV at most). Cells of twice the size moved 14 barriers by 0.09 eV on average (3.0% of their size, and 0.39 eV at most), and 12 vacancies' formation energies by 0.07 eV on average (2.3% of their size, and 0.29 eV at most). VASP in our DFT code's place moved 7 barriers by 0.01 eV on average (0.3% of their size, and 0.02 eV at most), and 4 vacancies' formation energies by 0.01 eV on average (0.3% of their size, and 0.02 eV at most). The search can miss a lower path or form. Of 53 routes that a test searched again, twice as hard and with other potentials, 4 ended with a saddle or a resting form over 0.1 eV lower, and 2 with one that much higher, by up to 23% of the barrier. ", "host": {"name": "Zr", "structure": "hexagonal close-packed", "space_group": "P6_3/mmc (194)", "r²SCAN lattice constants, Å": [3.245, 3.245, 5.155], "r²SCAN bulk modulus, GPa": 95, "supercell": "96 sites, at least 12.98 Å from their images"}, "values": {"migration barrier, eV": {"r²SCAN": 0.71, "PBEsol": 0.6, "RPBE": 0.7, "optB86b-vdW": 0.62}, "solution energy, eV": {"r²SCAN": 1.4, "PBEsol": 1.4, "RPBE": 1.34, "optB86b-vdW": 1.38}, "highest saddle over the guest's own element, eV": {"r²SCAN": 2.1, "PBEsol": 2.0, "RPBE": 2.04, "optB86b-vdW": 1.99}, "highest saddle over the guest on a host's site, eV": {"r²SCAN": 1.3, "PBEsol": 1.31, "RPBE": 1.28, "optB86b-vdW": 1.3}, "directions": "That barrier is for travel in all three dimensions.", "agreement": "r²SCAN, PBEsol, RPBE and optB86b-vdW put the migration barrier from 0.60 to 0.71 eV, a spread of 15% of r²SCAN's value."}, "rates": {"about": "Each is log₁₀ of a rate in s⁻¹, as ν exp(−E/kT) with that functional's energy. ν is 3.6 THz, the frequency in a sine-shaped well of the limiting hop's r²SCAN height, length and mass. That leaves out the entropy and the number of equivalent hops, which can add two or more decades, and an error of 0.1 eV is 0.75 decades at 400 °C.", "one interstitial's passages over the highest saddle": {"100 °C": {"r²SCAN": 3.0, "PBEsol": 4.5, "RPBE": 3.1, "optB86b-vdW": 4.2}, "400 °C": {"r²SCAN": 7.3, "PBEsol": 8.1, "RPBE": 7.3, "optB86b-vdW": 7.9}, "800 °C": {"r²SCAN": 9.2, "PBEsol": 9.7, "RPBE": 9.2, "optB86b-vdW": 9.7}}}, "the lowest form, in r²SCAN": {"form": "The guest lies off the sites, 1.93 Å from the nearest.", "guest's nearest atoms' distances, Å": {"Zr": [2.39, 2.39, 2.49, 2.5, 2.65, 2.65]}, "guest's moment, μB": 0.0, "relaxation volume, Å³": 11.4, "atoms around the guest (x y z from it, Å)": "Zr -1.26 1.21 1.63; Zr -1.27 -1.19 -1.65; Zr 0.64 -1.97 1.39; Zr 0.64 1.97 -1.40; Zr 2.12 0.92 1.30; Zr 2.12 -0.91 -1.31; Zr -2.55 -1.72 1.14; Zr -2.56 1.74 -1.15"}, "the highest saddle, in r²SCAN": {"on a hop in which": "the guest moves 2.35 Å and an atom of Zr moves 1.55 Å", "guest's nearest atoms' distances, Å": {"Zr": [2.41, 2.47, 2.52, 2.77, 2.77, 2.94, 2.96]}, "guest's moment, μB": 0.0, "relaxation volume, Å³": 9.6, "atoms around the guest (x y z from it, Å)": "Zr -0.60 -2.24 0.65; Zr 1.18 2.11 0.51; Zr -0.57 1.02 -2.24; Zr -2.08 1.79 0.39; Zr 2.60 -0.82 0.53; Zr 1.09 -1.80 -2.06; Zr -0.47 0.77 2.82; Zr -2.16 -1.74 -2.06"}, "path": {"about": "Energies here are r²SCAN's with the quicker settings, over form A, which is the lowest with the final ones. These hops can be repeated without end, and each round advances the guest by 2.58 Å along [0 0 1] on average.", "forms": {"A": {"energy, eV": 0.0, "form": "The guest lies off the sites, 1.93 Å from the nearest."}, "B": {"energy, eV": 0.62, "form": "The guest lies off the sites, 0.85 Å from the nearest. Empty or shared site: Zr (0.8 Å from the guest). An atom of Zr lies off the sites, 2.41 Å from the guest."}}, "hops": [{"from": "A", "to": "B", "in which": "the guest moves 2.35 Å and an atom of Zr moves 1.55 Å", "top, eV": 0.71}, {"from": "B", "to": "A", "in which": "the guest moves 2.35 Å and an atom of Zr moves 1.55 Å", "top, eV": 0.71}]}, "run_times": ["r²SCAN relaxation of the perfect supercell, in our DFT code (96 atoms): 91 s on 16 vCPUs (AMD EPYC).", "r²SCAN single points at the full cutoff, on the fine mesh with a search for lower electronic states, and on the coarse mesh, in our DFT code (96 atoms): 557 s on 16 vCPUs (AMD EPYC).", "single points in PBEsol, RPBE, optB86b-vdW, in our DFT code (96 atoms): 147 s on 8 vCPUs (AMD EPYC).", "relaxations of a reference crystal or molecule in each functional, in our DFT code, 4 runs (2 atoms): 5 to 13 s each on 8 vCPUs (AMD EPYC).", "a search for forms and paths with the learned potential PET-MAD-S 1.6, which only proposes structures (97 atoms): 382 s on 8 vCPUs (Intel Xeon).", "a stretch of the search for the lowest path, which is many r²SCAN relaxations and elastic bands, in our DFT code (97 atoms): 816 s on one H100.", "r²SCAN single points at the full cutoff, on the fine mesh with a search for lower electronic states, and on the coarse mesh, in our DFT code, 3 runs (97 atoms): 34 to 40 s each on one H100.", "single points in PBEsol, RPBE, optB86b-vdW, in our DFT code (97 atoms): 21 s on one H100."]}